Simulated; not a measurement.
{"material": "amorphous Al₀.₉Ca₀.₁O₁.₄₅ on GaN", "family": "amorphous insulators on GaN and silicon carbide", "design": {"channel": "GaN", "host": "Al", "guest": "Ca", "share": 0.1, "nitrogen": 0}, "what": "one periodic stack of amorphous Al₀.₉Ca₀.₁O₁.₄₅ and GaN(0001), with two interfaces", "formula": "Al46Ca5Ga120H18N120O83", "method": "Quenched from the melt with the learned potential PET-MAD, and partly relaxed in r²SCAN with the channel's inner planes held. The barriers use this stack's line-up, HSE06 edges for the channel, and dielectric-dependent PBE0 edges for the vibrating glass. The channel is two mirrored halves, whose backs are capped with hydrogen and face each other across a gap.", "check_against_measurements": {"summary": "Barriers for holes were compared with 18 photoemission values from three groups, mostly of simple oxides on GaN. A change of insulator within one group's values was 0.63 eV off, against 1.03 eV for predicting no change, but among the metal oxides alone it was hardly better than predicting no change. Barriers for electrons failed the same check (1.6 eV off, no better than no change), and oxynitrides, the interface's own dipole and the other properties are unchecked.", "properties": {"barrier for holes": {"bar": "missed, with an error in a change of 0.63 eV, where 0.5 was allowed and predicting no change gives 1.03", "least_change_taken_as_resolved": "0.65 eV"}}, "failed": {"barrier for electrons": "an error in a change of 1.63 eV, against a bar of 0.50 and 1.60 for predicting no change"}}, "known_limit": "Against 12 measured cases on GaN and SiC, ten of this method's conduction edges were within about 0.8 eV, as often high as low. MgO's was about 3 eV too low, and that of an oxide of Al and Ti 1.5 eV too high. So a change in the barrier for electrons between insulators was no better than predicting none.", "caveats": ["By our own rule, a cell is partly crystallised if its cations' strongest Bragg peak is over half a perfect crystal's. Glassy ones have 0.15 to 0.4 of it, and some lie between.", "The hybrid's gaps of these glasses can miss those of real films by about 2 eV either way. Silica's is 9.9 eV against a measured 8.9 (Afanas'ev and Stesmans, 2000), and MgO's barriers on GaN are 2.3 eV for holes and 0.1 for electrons, against a measured 1.2 and 2.8 (Supardan and colleagues, 2019)."], "against_photoemission": "This very pair wasn't compared. In the check's Al₂O₃ on GaN, the insulator's conduction edge over the channel's valence edge is 0.13 eV above the median of 3 series of measurements (whose values span 0.8 eV), and the barrier for holes is within 0.1 eV of the median of 2 series of measurements (whose values span 0.8 eV). This design may miss by another amount.", "quench_ps": 13.8, "partly_crystallised": false, "strongest_bragg_peak_of_the_cations": 0.149, "barriers_ev": {"electrons": 2.204, "holes": 1.721}, "r2scan_gap_at_one_k_point_ev": 2.019, "largest_force_left_ev_angstrom": 0.113, "structure_from_learned_potential": {"lattice_angstrom": [[9.567, 5.524, 0.0], [-9.567, 5.524, 0.0], [0.0, 0.0, 45.476]], "sites_fractional": [["Ga", 0.0129, 0.507, 0.6168], ["Ga", 0.1788, 0.8371, 0.6178], ["Ga", 0.0057, 0.0038, 0.6125], ["Ga", 0.1732, 0.3342, 0.618], ["Ga", 0.3376, 0.6667, 0.6173], ["Ga", 0.3403, 0.1659, 0.6161], ["Ga", 0.5057, 0.5037, 0.6175], ["Ga", 0.6724, 0.8395, 0.6184], ["Ga", 0.5089, 0.0046, 0.618], ["Ga", 0.6787, 0.3429, 0.6169], ["Ga", 0.8473, 0.6819, 0.6169], ["Ga", 0.8393, 0.1656, 0.6177], ["N", 0.1762, 0.6715, 0.6025], ["N", 0.3426, 0.0006, 0.6025], ["N", 0.1761, 0.1707, 0.6018], ["N", 0.3372, 0.5013, 0.6028], ["N", 0.5036, 0.8356, 0.6036], ["N", 0.5084, 0.338, 0.6037], ["N", 0.675, 0.6731, 0.6041], ["N", 0.8341, 0.0005, 0.6012], ["N", 0.6745, 0.1721, 0.6041], ["N", 0.8453, 0.5109, 0.6031], ["N", 0.0148, 0.8395, 0.6019], ["N", 0.0042, 0.3354, 0.6041], ["Ga", 0.1681, 0.6676, 0.5598], ["Ga", 0.3343, 0.9995, 0.5599], ["Ga", 0.1686, 0.1681, 0.5594], ["Ga", 0.3334, 0.5, 0.5601], ["Ga", 0.5002, 0.8336, 0.5604], ["Ga", 0.5011, 0.3342, 0.5603], ["Ga", 0.6678, 0.6679, 0.5605], ["Ga", 0.8321, 0.9997, 0.5592], ["Ga", 0.6676, 0.1671, 0.5604], ["Ga", 0.8352, 0.5017, 0.5601], ["Ga", 0.0022, 0.8334, 0.5593], ["Ga", 0.0004, 0.3333, 0.5605], ["N", 0.0, 0.5, 0.5458], ["N", 0.1667, 0.8333, 0.5458], ["N", 0.0, 0.0, 0.5458], ["N", 0.1667, 0.3333, 0.5458], ["N", 0.3333, 0.6667, 0.5458], ["N", 0.3333, 0.1667, 0.5458], ["N", 0.5, 0.5, 0.5458], ["N", 0.6667, 0.8333, 0.5458], ["N", 0.5, 0.0, 0.5458], ["N", 0.6667, 0.3333, 0.5458], ["N", 0.8333, 0.6667, 0.5458], ["N", 0.8333, 0.1667, 0.5458], ["Ga", 0.0, 0.5, 0.5028], ["Ga", 0.1667, 0.8333, 0.5028], ["Ga", 0.0, 0.0, 0.5028], ["Ga", 0.1667, 0.3333, 0.5028], ["Ga", 0.3333, 0.6667, 0.5028], ["Ga", 0.3333, 0.1667, 0.5028], ["Ga", 0.5, 0.5, 0.5028], ["Ga", 0.6667, 0.8333, 0.5028], ["Ga", 0.5, 0.0, 0.5028], ["Ga", 0.6667, 0.3333, 0.5028], ["Ga", 0.8333, 0.6667, 0.5028], ["Ga", 0.8333, 0.1667, 0.5028], ["N", 0.1667, 0.6667, 0.4887], ["N", 0.3333, 1.0, 0.4887], ["N", 0.1667, 0.1667, 0.4887], ["N", 0.3333, 0.5, 0.4887], ["N", 0.5, 0.8333, 0.4887], ["N", 0.5, 0.3333, 0.4887], ["N", 0.6667, 0.6667, 0.4887], ["N", 0.8333, 1.0, 0.4887], ["N", 0.6667, 0.1667, 0.4887], ["N", 0.8333, 0.5, 0.4887], ["N", 0.0, 0.8333, 0.4887], ["N", 1.0, 0.3333, 0.4887], ["Ga", 0.1667, 0.6667, 0.4456], ["Ga", 0.3333, 1.0, 0.4456], ["Ga", 0.1667, 0.1667, 0.4456], ["Ga", 0.3333, 0.5, 0.4456], ["Ga", 0.5, 0.8333, 0.4456], ["Ga", 0.5, 0.3333, 0.4456], ["Ga", 0.6667, 0.6667, 0.4456], ["Ga", 0.8333, 1.0, 0.4456], ["Ga", 0.6667, 0.1667, 0.4456], ["Ga", 0.8333, 0.5, 0.4456], ["Ga", 0.0, 0.8333, 0.4456], ["Ga", 1.0, 0.3333, 0.4456], ["N", 0.0, 0.5, 0.4316], ["N", 0.1667, 0.8333, 0.4316], ["N", 0.0, 0.0, 0.4316], ["N", 0.1667, 0.3333, 0.4316], ["N", 0.3333, 0.6667, 0.4316], ["N", 0.3333, 0.1667, 0.4316], ["N", 0.5, 0.5, 0.4316], ["N", 0.6667, 0.8333, 0.4316], ["N", 0.5, 0.0, 0.4316], ["N", 0.6667, 0.3333, 0.4316], ["N", 0.8333, 0.6667, 0.4316], ["N", 0.8333, 0.1667, 0.4316], ["Ga", 0.0, 0.5, 0.3885], ["Ga", 0.1667, 0.8333, 0.3885], ["Ga", 0.0, 0.0, 0.3885], ["Ga", 0.1667, 0.3333, 0.3885], ["Ga", 0.3333, 0.6667, 0.3885], ["Ga", 0.3333, 0.1667, 0.3885], ["Ga", 0.5, 0.5, 0.3885], ["Ga", 0.6667, 0.8333, 0.3885], ["Ga", 0.5, 0.0, 0.3885], ["Ga", 0.6667, 0.3333, 0.3885], ["Ga", 0.8333, 0.6667, 0.3885], ["Ga", 0.8333, 0.1667, 0.3885], ["N", 0.1667, 0.6667, 0.3745], ["N", 0.3333, 1.0, 0.3745], ["N", 0.1667, 0.1667, 0.3745], ["N", 0.3333, 0.5, 0.3745], ["N", 0.5, 0.8333, 0.3745], ["N", 0.5, 0.3333, 0.3745], ["N", 0.6667, 0.6667, 0.3745], ["N", 0.8333, 1.0, 0.3745], ["N", 0.6667, 0.1667, 0.3745], ["N", 0.8333, 0.5, 0.3745], ["N", 0.0, 0.8333, 0.3745], ["N", 1.0, 0.3333, 0.3745], ["H", 0.3333, 1.0, 0.352], ["H", 0.1667, 0.1667, 0.352], ["H", 0.3333, 0.5, 0.352], ["H", 0.5, 0.8333, 0.352], ["H", 0.6667, 0.6667, 0.352], ["H", 0.6667, 0.1667, 0.352], ["H", 0.8333, 0.5, 0.352], ["H", 0.0, 0.8333, 0.352], ["H", 1.0, 0.3333, 0.352], ["Ga", 0.9922, 0.4946, 0.0018], ["Ga", 0.1616, 0.8316, 0.9999], ["Ga", 0.9921, 0.997, 0.0023], ["Ga", 0.1659, 0.3326, 0.0037], ["Ga", 0.3244, 0.6609, 0.0006], ["Ga", 0.3273, 0.1626, 0.0005], ["Ga", 0.5004, 0.4968, 0.9975], ["Ga", 0.6619, 0.8309, 0.0022], ["Ga", 0.4922, 0.9979, 0.9975], ["Ga", 0.6619, 0.3283, 0.001], ["Ga", 0.8306, 0.6621, 0.9965], ["Ga", 0.828, 0.1634, 0.0016], ["N", 0.1591, 0.664, 0.0139], ["N", 0.3265, 0.9968, 0.0143], ["N", 0.162, 0.1632, 0.0149], ["N", 0.3347, 0.499, 0.0145], ["N", 0.4915, 0.8301, 0.0132], ["N", 0.4942, 0.3283, 0.0135], ["N", 0.667, 0.6643, 0.0133], ["N", 0.8281, 0.9987, 0.0156], ["N", 0.6601, 0.1598, 0.0143], ["N", 0.8287, 0.4986, 0.0144], ["N", 0.9939, 0.8301, 0.0131], ["N", 0.996, 0.3292, 0.0153], ["Ga", 0.166, 0.6667, 0.0572], ["Ga", 0.3329, 0.9996, 0.0569], ["Ga", 0.1667, 0.166, 0.0578], ["Ga", 0.3352, 0.5008, 0.0573], ["Ga", 0.4987, 0.8336, 0.0567], ["Ga", 0.4992, 0.3332, 0.0567], ["Ga", 0.6673, 0.6657, 0.0564], ["Ga", 0.8327, 0.0001, 0.0581], ["Ga", 0.6652, 0.1652, 0.0571], ["Ga", 0.8327, 0.5006, 0.0571], ["Ga", 0.9987, 0.8318, 0.0566], ["Ga", 0.9992, 0.3327, 0.058], ["N", 0.0, 0.5, 0.0712], ["N", 0.1667, 0.8333, 0.0712], ["N", 0.0, 0.0, 0.0712], ["N", 0.1667, 0.3333, 0.0712], ["N", 0.3333, 0.6667, 0.0712], ["N", 0.3333, 0.1667, 0.0712], ["N", 0.5, 0.5, 0.0712], ["N", 0.6667, 0.8333, 0.0712], ["N", 0.5, 0.0, 0.0712], ["N", 0.6667, 0.3333, 0.0712], ["N", 0.8333, 0.6667, 0.0712], ["N", 0.8333, 0.1667, 0.0712], ["Ga", 0.0, 0.5, 0.1142], ["Ga", 0.1667, 0.8333, 0.1142], ["Ga", 0.0, 0.0, 0.1142], ["Ga", 0.1667, 0.3333, 0.1142], ["Ga", 0.3333, 0.6667, 0.1142], ["Ga", 0.3333, 0.1667, 0.1142], ["Ga", 0.5, 0.5, 0.1142], ["Ga", 0.6667, 0.8333, 0.1142], ["Ga", 0.5, 0.0, 0.1142], ["Ga", 0.6667, 0.3333, 0.1142], ["Ga", 0.8333, 0.6667, 0.1142], ["Ga", 0.8333, 0.1667, 0.1142], ["N", 0.1667, 0.6667, 0.1283], ["N", 0.3333, 1.0, 0.1283], ["N", 0.1667, 0.1667, 0.1283], ["N", 0.3333, 0.5, 0.1283], ["N", 0.5, 0.8333, 0.1283], ["N", 0.5, 0.3333, 0.1283], ["N", 0.6667, 0.6667, 0.1283], ["N", 0.8333, 1.0, 0.1283], ["N", 0.6667, 0.1667, 0.1283], ["N", 0.8333, 0.5, 0.1283], ["N", 0.0, 0.8333, 0.1283], ["N", 1.0, 0.3333, 0.1283], ["Ga", 0.1667, 0.6667, 0.1713], ["Ga", 0.3333, 1.0, 0.1713], ["Ga", 0.1667, 0.1667, 0.1713], ["Ga", 0.3333, 0.5, 0.1713], ["Ga", 0.5, 0.8333, 0.1713], ["Ga", 0.5, 0.3333, 0.1713], ["Ga", 0.6667, 0.6667, 0.1713], ["Ga", 0.8333, 1.0, 0.1713], ["Ga", 0.6667, 0.1667, 0.1713], ["Ga", 0.8333, 0.5, 0.1713], ["Ga", 0.0, 0.8333, 0.1713], ["Ga", 1.0, 0.3333, 0.1713], ["N", 0.0, 0.5, 0.1854], ["N", 0.1667, 0.8333, 0.1854], ["N", 0.0, 0.0, 0.1854], ["N", 0.1667, 0.3333, 0.1854], ["N", 0.3333, 0.6667, 0.1854], ["N", 0.3333, 0.1667, 0.1854], ["N", 0.5, 0.5, 0.1854], ["N", 0.6667, 0.8333, 0.1854], ["N", 0.5, 0.0, 0.1854], ["N", 0.6667, 0.3333, 0.1854], ["N", 0.8333, 0.6667, 0.1854], ["N", 0.8333, 0.1667, 0.1854], ["Ga", 0.0, 0.5, 0.2284], ["Ga", 0.1667, 0.8333, 0.2284], ["Ga", 0.0, 0.0, 0.2284], ["Ga", 0.1667, 0.3333, 0.2284], ["Ga", 0.3333, 0.6667, 0.2284], ["Ga", 0.3333, 0.1667, 0.2284], ["Ga", 0.5, 0.5, 0.2284], ["Ga", 0.6667, 0.8333, 0.2284], ["Ga", 0.5, 0.0, 0.2284], ["Ga", 0.6667, 0.3333, 0.2284], ["Ga", 0.8333, 0.6667, 0.2284], ["Ga", 0.8333, 0.1667, 0.2284], ["N", 0.1667, 0.6667, 0.2425], ["N", 0.3333, 1.0, 0.2425], ["N", 0.1667, 0.1667, 0.2425], ["N", 0.3333, 0.5, 0.2425], ["N", 0.5, 0.8333, 0.2425], ["N", 0.5, 0.3333, 0.2425], ["N", 0.6667, 0.6667, 0.2425], ["N", 0.8333, 1.0, 0.2425], ["N", 0.6667, 0.1667, 0.2425], ["N", 0.8333, 0.5, 0.2425], ["N", 0.0, 0.8333, 0.2425], ["N", 1.0, 0.3333, 0.2425], ["H", 0.3333, 1.0, 0.2649], ["H", 0.1667, 0.1667, 0.2649], ["H", 0.3333, 0.5, 0.2649], ["H", 0.5, 0.8333, 0.2649], ["H", 0.6667, 0.6667, 0.2649], ["H", 0.6667, 0.1667, 0.2649], ["H", 0.8333, 0.5, 0.2649], ["H", 0.0, 0.8333, 0.2649], ["H", 1.0, 0.3333, 0.2649], ["O", 0.7863, 0.2255, 0.855], ["O", 0.8367, 0.1238, 0.6579], ["O", 0.3605, 0.8175, 0.8143], ["O", 0.7889, 0.5101, 0.864], ["O", 0.2932, 0.006, 0.9045], ["O", 0.6404, 0.9232, 0.7137], ["Al", 0.4876, 0.889, 0.7335], ["O", 0.9894, 0.4522, 0.9613], ["O", 0.2927, 0.6886, 0.8743], ["O", 0.8961, 0.7112, 0.6576], ["Al", 0.6471, 0.3702, 0.7819], ["O", 0.4099, 0.4565, 0.7837], ["O", 0.7821, 0.7663, 0.8616], ["O", 0.7335, 0.3895, 0.6561], ["Al", 0.0492, 0.3954, 0.7743], ["Al", 0.4157, 0.6293, 0.8669], ["Al", 0.9349, 0.8462, 0.7362], ["O", 0.3484, 0.8118, 0.7075], ["Al", 0.824, 0.3158, 0.9459], ["O", 0.223, 0.8436, 0.6595], ["O", 0.6893, 0.3302, 0.9619], ["O", 0.8148, 0.3612, 0.9107], ["Al", 0.6572, 0.0476, 0.8467], ["O", 0.1111, 0.0885, 0.6945], ["O", 0.5495, 0.6978, 0.8944], ["Al", 0.6896, 0.8448, 0.8779], ["O", 0.8235, 0.1605, 0.9585], ["Al", 0.1423, 0.1667, 0.9478], ["O", 0.4926, 0.0465, 0.8604], ["O", 0.6531, 0.7585, 0.8097], ["O", 0.1012, 0.2759, 0.7615], ["O", 0.6333, 0.9961, 0.8087], ["Al", 0.0099, 0.7534, 0.935], ["O", 0.4761, 0.2525, 0.7678], ["O", 0.1034, 0.6436, 0.7145], ["O", 0.0131, 0.8853, 0.9125], ["O", 0.7914, 0.9917, 0.8535], ["Al", 0.6708, 0.1115, 0.7795], ["O", 0.2931, 0.2766, 0.7349], ["O", 0.8607, 0.6561, 0.9561], ["O", 0.6743, 0.8584, 0.9623], ["Al", 0.1479, 0.4701, 0.9482], ["Al", 0.331, 0.2801, 0.7739], ["O", 0.9728, 0.283, 0.8043], ["O", 0.8166, 0.1151, 0.7608], ["Al", 0.1292, 0.8832, 0.8833], ["O", 0.0076, 0.4545, 0.861], ["O", 0.7737, 0.4949, 0.7587], ["Al", 0.4624, 0.1545, 0.7353], ["Ca", 0.6613, 0.4602, 0.9276], ["Al", 0.1607, 0.3316, 0.8893], ["O", 0.554, 0.5141, 0.8482], ["O", 0.7317, 0.1906, 0.7024], ["O", 0.5109, 0.3001, 0.8935], ["O", 0.33, 0.0228, 0.7129], ["Al", 0.3601, 0.855, 0.8522], ["Al", 0.8244, 0.3835, 0.8732], ["O", 0.183, 0.5649, 0.7764], ["O", 0.5255, 0.021, 0.6607], ["O", 0.3365, 0.4455, 0.8817], ["O", 0.9899, 0.209, 0.709], ["Al", 0.9673, 0.1212, 0.7802], ["Al", 0.5209, 0.8065, 0.8135], ["Al", 0.1084, 0.1663, 0.7289], ["Al", 0.1461, 0.1374, 0.8365], ["Al", 0.9612, 0.2943, 0.8414], ["Al", 0.5213, 0.5625, 0.8118], ["O", 0.6631, 0.5193, 0.8028], ["O", 0.5363, 0.2781, 0.7072], ["Al", 0.8147, 0.0008, 0.9466], ["O", 0.3302, 0.6531, 0.6596], ["O", 0.9744, 0.9902, 0.6514], ["O", 0.1311, 0.4542, 0.9098], ["O", 0.515, 0.6458, 0.7097], ["O", 0.1565, 0.3013, 0.6572], ["Al", 0.0124, 0.1516, 0.6726], ["O", 0.2427, 0.8536, 0.7627], ["O", 0.6997, 0.2626, 0.7959], ["O", 0.2903, 0.6227, 0.9607], ["O", 0.4518, 0.7718, 0.764], ["O", 0.0404, 0.5567, 0.6574], ["Al", 0.8647, 0.2258, 0.7283], ["Al", 0.1202, 0.5856, 0.8862], ["Al", 0.8006, 0.6522, 0.7776], ["O", 0.1658, 0.3273, 0.9617], ["O", 0.2782, 0.1348, 0.959], ["O", 0.0997, 0.1751, 0.9106], ["Al", 0.2902, 0.7438, 0.7803], ["O", 0.0643, 0.9924, 0.8629], ["Al", 0.4099, 0.1299, 0.8776], ["O", 0.8795, 0.7433, 0.8133], ["O", 0.8414, 0.8537, 0.7035], ["O", 0.3183, 0.2024, 0.8563], ["O", 0.3557, 0.142, 0.6553], ["Al", 0.3635, 0.0081, 0.6745], ["O", 0.5412, 0.0564, 0.7503], ["O", 0.1597, 0.8449, 0.9583], ["O", 0.8077, 0.9599, 0.9088], ["O", 0.086, 0.251, 0.8553], ["O", 0.9694, 0.7269, 0.7583], ["O", 0.2073, 0.8673, 0.8519], ["Al", 0.8863, 0.5546, 0.6687], ["Ca", 0.3469, 0.5363, 0.7457], ["Al", 0.6744, 0.0162, 0.6781], ["O", 0.0722, 0.6996, 0.9033], ["Al", 0.7485, 0.6081, 0.8418], ["O", 0.5232, 0.507, 0.9581], ["Al", 0.9745, 0.0029, 0.8938], ["O", 0.0578, 0.8443, 0.7098], ["O", 0.9685, 0.0264, 0.8118], ["Al", 0.2028, 0.6837, 0.6791], ["Al", 0.4922, 0.6643, 0.6719], ["O", 0.4561, 0.0059, 0.9588], ["O", 0.8299, 0.4931, 0.7039], ["Ca", 0.4969, 0.6771, 0.9401], ["O", 0.5383, 0.8531, 0.8555], ["Al", 0.6792, 0.7847, 0.7208], ["Al", 0.2033, 0.8352, 0.7246], ["Ca", 0.3528, 0.301, 0.6846], ["Al", 0.6948, 0.3234, 0.6928], ["O", 0.4103, 0.6195, 0.828], ["Al", 0.9862, 0.8913, 0.6801], ["O", 0.629, 0.8346, 0.6588], ["O", 0.94, 0.3943, 0.7457], ["Al", 0.44, 0.3728, 0.8692], ["O", 0.4917, 0.5167, 0.6572], ["O", 0.7526, 0.7511, 0.7529], ["O", 0.9802, 0.0305, 0.9615], ["O", 0.0142, 0.0159, 0.7537], ["Al", 0.825, 0.8727, 0.8277], ["Ca", 0.1112, 0.9034, 0.7956], ["Al", 0.3111, 0.0, 0.9435], ["Al", 0.9339, 0.5539, 0.7363], ["O", 0.2265, 0.1589, 0.8012]]}, "structure_after_r2scan": {"lattice_angstrom": [[9.567, 5.524, 0.0], [-9.567, 5.524, 0.0], [0.0, 0.0, 45.476]], "sites_fractional": [["Ga", 0.0106, 0.5062, 0.6168], ["Ga", 0.1769, 0.836, 0.6179], ["Ga", 0.0036, 0.0026, 0.6128], ["Ga", 0.171, 0.3335, 0.618], ["Ga", 0.3355, 0.6657, 0.6173], ["Ga", 0.3383, 0.1655, 0.616], ["Ga", 0.5038, 0.5029, 0.6176], ["Ga", 0.6705, 0.8385, 0.6185], ["Ga", 0.5065, 0.0034, 0.618], ["Ga", 0.6771, 0.3422, 0.6169], ["Ga", 0.8458, 0.6807, 0.6172], ["Ga", 0.8372, 0.1647, 0.6178], ["N", 0.1744, 0.6708, 0.6026], ["N", 0.3408, 0.9998, 0.6025], ["N", 0.1738, 0.1697, 0.6018], ["N", 0.3354, 0.5006, 0.6028], ["N", 0.5018, 0.8349, 0.6035], ["N", 0.5069, 0.3374, 0.6036], ["N", 0.6739, 0.6724, 0.6043], ["N", 0.8325, 0.9998, 0.6013], ["N", 0.6724, 0.1711, 0.6041], ["N", 0.8437, 0.5103, 0.603], ["N", 0.013, 0.8387, 0.6021], ["N", 0.0022, 0.3348, 0.604], ["Ga", 0.1681, 0.6677, 0.5599], ["Ga", 0.3342, 0.9994, 0.5599], ["Ga", 0.1683, 0.1679, 0.5595], ["Ga", 0.3332, 0.4999, 0.5602], ["Ga", 0.5001, 0.8336, 0.5605], ["Ga", 0.501, 0.3343, 0.5604], ["Ga", 0.6678, 0.668, 0.5607], ["Ga", 0.8319, 0.9995, 0.5593], ["Ga", 0.6674, 0.167, 0.5606], ["Ga", 0.8351, 0.5019, 0.5602], ["Ga", 0.0021, 0.8334, 0.5595], ["Ga", 0.0002, 0.3333, 0.5606], ["N", 0.0, 0.5, 0.5458], ["N", 0.1667, 0.8333, 0.5458], ["N", 0.0, 0.0, 0.5458], ["N", 0.1667, 0.3333, 0.5458], ["N", 0.3333, 0.6667, 0.5458], ["N", 0.3333, 0.1667, 0.5458], ["N", 0.5, 0.5, 0.5458], ["N", 0.6667, 0.8333, 0.5458], ["N", 0.5, 0.0, 0.5458], ["N", 0.6667, 0.3333, 0.5458], ["N", 0.8333, 0.6667, 0.5458], ["N", 0.8333, 0.1667, 0.5458], ["Ga", 0.0, 0.5, 0.5028], ["Ga", 0.1667, 0.8333, 0.5028], ["Ga", 0.0, 0.0, 0.5028], ["Ga", 0.1667, 0.3333, 0.5028], ["Ga", 0.3333, 0.6667, 0.5028], ["Ga", 0.3333, 0.1667, 0.5028], ["Ga", 0.5, 0.5, 0.5028], ["Ga", 0.6667, 0.8333, 0.5028], ["Ga", 0.5, 0.0, 0.5028], ["Ga", 0.6667, 0.3333, 0.5028], ["Ga", 0.8333, 0.6667, 0.5028], ["Ga", 0.8333, 0.1667, 0.5028], ["N", 0.1667, 0.6667, 0.4887], ["N", 0.3333, 1.0, 0.4887], ["N", 0.1667, 0.1667, 0.4887], ["N", 0.3333, 0.5, 0.4887], ["N", 0.5, 0.8333, 0.4887], ["N", 0.5, 0.3333, 0.4887], ["N", 0.6667, 0.6667, 0.4887], ["N", 0.8333, 1.0, 0.4887], ["N", 0.6667, 0.1667, 0.4887], ["N", 0.8333, 0.5, 0.4887], ["N", 0.0, 0.8333, 0.4887], ["N", 1.0, 0.3333, 0.4887], ["Ga", 0.1667, 0.6667, 0.4456], ["Ga", 0.3333, 1.0, 0.4456], ["Ga", 0.1667, 0.1667, 0.4456], ["Ga", 0.3333, 0.5, 0.4456], ["Ga", 0.5, 0.8333, 0.4456], ["Ga", 0.5, 0.3333, 0.4456], ["Ga", 0.6667, 0.6667, 0.4456], ["Ga", 0.8333, 1.0, 0.4456], ["Ga", 0.6667, 0.1667, 0.4456], ["Ga", 0.8333, 0.5, 0.4456], ["Ga", 0.0, 0.8333, 0.4456], ["Ga", 1.0, 0.3333, 0.4456], ["N", 0.0, 0.5, 0.4316], ["N", 0.1667, 0.8333, 0.4316], ["N", 0.0, 0.0, 0.4316], ["N", 0.1667, 0.3333, 0.4316], ["N", 0.3333, 0.6667, 0.4316], ["N", 0.3333, 0.1667, 0.4316], ["N", 0.5, 0.5, 0.4316], ["N", 0.6667, 0.8333, 0.4316], ["N", 0.5, 0.0, 0.4316], ["N", 0.6667, 0.3333, 0.4316], ["N", 0.8333, 0.6667, 0.4316], ["N", 0.8333, 0.1667, 0.4316], ["Ga", 0.0, 0.5, 0.3885], ["Ga", 0.1667, 0.8333, 0.3885], ["Ga", 0.0, 0.0, 0.3885], ["Ga", 0.1667, 0.3333, 0.3885], ["Ga", 0.3333, 0.6667, 0.3885], ["Ga", 0.3333, 0.1667, 0.3885], ["Ga", 0.5, 0.5, 0.3885], ["Ga", 0.6667, 0.8333, 0.3885], ["Ga", 0.5, 0.0, 0.3885], ["Ga", 0.6667, 0.3333, 0.3885], ["Ga", 0.8333, 0.6667, 0.3885], ["Ga", 0.8333, 0.1667, 0.3885], ["N", 0.1667, 0.6667, 0.3745], ["N", 0.3333, 1.0, 0.3745], ["N", 0.1667, 0.1667, 0.3745], ["N", 0.3333, 0.5, 0.3745], ["N", 0.5, 0.8333, 0.3745], ["N", 0.5, 0.3333, 0.3745], ["N", 0.6667, 0.6667, 0.3745], ["N", 0.8333, 1.0, 0.3745], ["N", 0.6667, 0.1667, 0.3745], ["N", 0.8333, 0.5, 0.3745], ["N", 0.0, 0.8333, 0.3745], ["N", 1.0, 0.3333, 0.3745], ["H", 0.3333, 1.0, 0.352], ["H", 0.1667, 0.1667, 0.352], ["H", 0.3333, 0.5, 0.352], ["H", 0.5, 0.8333, 0.352], ["H", 0.6667, 0.6667, 0.352], ["H", 0.6667, 0.1667, 0.352], ["H", 0.8333, 0.5, 0.352], ["H", 0.0, 0.8333, 0.352], ["H", 1.0, 0.3333, 0.352], ["Ga", 0.9913, 0.4946, 0.0015], ["Ga", 0.1608, 0.8317, 0.9996], ["Ga", 0.9915, 0.9974, 0.0019], ["Ga", 0.1656, 0.3328, 0.0034], ["Ga", 0.3236, 0.6608, 0.0003], ["Ga", 0.3266, 0.1624, 0.0002], ["Ga", 0.4998, 0.497, 0.9972], ["Ga", 0.6618, 0.831, 0.0017], ["Ga", 0.4915, 0.998, 0.9971], ["Ga", 0.6612, 0.3285, 0.0008], ["Ga", 0.8301, 0.662, 0.9965], ["Ga", 0.8274, 0.1637, 0.0012], ["N", 0.1584, 0.6641, 0.0138], ["N", 0.326, 0.9969, 0.0142], ["N", 0.1617, 0.1635, 0.0147], ["N", 0.3342, 0.4991, 0.0144], ["N", 0.4912, 0.8302, 0.013], ["N", 0.4935, 0.3284, 0.0133], ["N", 0.6665, 0.6645, 0.0132], ["N", 0.8278, 0.9992, 0.0155], ["N", 0.6597, 0.1598, 0.0141], ["N", 0.8283, 0.4986, 0.0144], ["N", 0.9937, 0.8308, 0.0131], ["N", 0.9957, 0.3294, 0.0152], ["Ga", 0.1658, 0.6668, 0.057], ["Ga", 0.3329, 0.9997, 0.0568], ["Ga", 0.1666, 0.1661, 0.0576], ["Ga", 0.3351, 0.5008, 0.0571], ["Ga", 0.4985, 0.8337, 0.0564], ["Ga", 0.499, 0.3332, 0.0565], ["Ga", 0.6673, 0.6658, 0.0562], ["Ga", 0.8326, 0.0002, 0.0579], ["Ga", 0.6651, 0.1652, 0.0569], ["Ga", 0.8326, 0.5007, 0.057], ["Ga", 0.9986, 0.8319, 0.0565], ["Ga", 0.9991, 0.3327, 0.0578], ["N", 0.0, 0.5, 0.0712], ["N", 0.1667, 0.8333, 0.0712], ["N", 0.0, 0.0, 0.0712], ["N", 0.1667, 0.3333, 0.0712], ["N", 0.3333, 0.6667, 0.0712], ["N", 0.3333, 0.1667, 0.0712], ["N", 0.5, 0.5, 0.0712], ["N", 0.6667, 0.8333, 0.0712], ["N", 0.5, 0.0, 0.0712], ["N", 0.6667, 0.3333, 0.0712], ["N", 0.8333, 0.6667, 0.0712], ["N", 0.8333, 0.1667, 0.0712], ["Ga", 0.0, 0.5, 0.1142], ["Ga", 0.1667, 0.8333, 0.1142], ["Ga", 0.0, 0.0, 0.1142], ["Ga", 0.1667, 0.3333, 0.1142], ["Ga", 0.3333, 0.6667, 0.1142], ["Ga", 0.3333, 0.1667, 0.1142], ["Ga", 0.5, 0.5, 0.1142], ["Ga", 0.6667, 0.8333, 0.1142], ["Ga", 0.5, 0.0, 0.1142], ["Ga", 0.6667, 0.3333, 0.1142], ["Ga", 0.8333, 0.6667, 0.1142], ["Ga", 0.8333, 0.1667, 0.1142], ["N", 0.1667, 0.6667, 0.1283], ["N", 0.3333, 1.0, 0.1283], ["N", 0.1667, 0.1667, 0.1283], ["N", 0.3333, 0.5, 0.1283], ["N", 0.5, 0.8333, 0.1283], ["N", 0.5, 0.3333, 0.1283], ["N", 0.6667, 0.6667, 0.1283], ["N", 0.8333, 1.0, 0.1283], ["N", 0.6667, 0.1667, 0.1283], ["N", 0.8333, 0.5, 0.1283], ["N", 0.0, 0.8333, 0.1283], ["N", 1.0, 0.3333, 0.1283], ["Ga", 0.1667, 0.6667, 0.1713], ["Ga", 0.3333, 1.0, 0.1713], ["Ga", 0.1667, 0.1667, 0.1713], ["Ga", 0.3333, 0.5, 0.1713], ["Ga", 0.5, 0.8333, 0.1713], ["Ga", 0.5, 0.3333, 0.1713], ["Ga", 0.6667, 0.6667, 0.1713], ["Ga", 0.8333, 1.0, 0.1713], ["Ga", 0.6667, 0.1667, 0.1713], ["Ga", 0.8333, 0.5, 0.1713], ["Ga", 0.0, 0.8333, 0.1713], ["Ga", 1.0, 0.3333, 0.1713], ["N", 0.0, 0.5, 0.1854], ["N", 0.1667, 0.8333, 0.1854], ["N", 0.0, 0.0, 0.1854], ["N", 0.1667, 0.3333, 0.1854], ["N", 0.3333, 0.6667, 0.1854], ["N", 0.3333, 0.1667, 0.1854], ["N", 0.5, 0.5, 0.1854], ["N", 0.6667, 0.8333, 0.1854], ["N", 0.5, 0.0, 0.1854], ["N", 0.6667, 0.3333, 0.1854], ["N", 0.8333, 0.6667, 0.1854], ["N", 0.8333, 0.1667, 0.1854], ["Ga", 0.0, 0.5, 0.2284], ["Ga", 0.1667, 0.8333, 0.2284], ["Ga", 0.0, 0.0, 0.2284], ["Ga", 0.1667, 0.3333, 0.2284], ["Ga", 0.3333, 0.6667, 0.2284], ["Ga", 0.3333, 0.1667, 0.2284], ["Ga", 0.5, 0.5, 0.2284], ["Ga", 0.6667, 0.8333, 0.2284], ["Ga", 0.5, 0.0, 0.2284], ["Ga", 0.6667, 0.3333, 0.2284], ["Ga", 0.8333, 0.6667, 0.2284], ["Ga", 0.8333, 0.1667, 0.2284], ["N", 0.1667, 0.6667, 0.2425], ["N", 0.3333, 1.0, 0.2425], ["N", 0.1667, 0.1667, 0.2425], ["N", 0.3333, 0.5, 0.2425], ["N", 0.5, 0.8333, 0.2425], ["N", 0.5, 0.3333, 0.2425], ["N", 0.6667, 0.6667, 0.2425], ["N", 0.8333, 1.0, 0.2425], ["N", 0.6667, 0.1667, 0.2425], ["N", 0.8333, 0.5, 0.2425], ["N", 0.0, 0.8333, 0.2425], ["N", 1.0, 0.3333, 0.2425], ["H", 0.3333, 1.0, 0.2649], ["H", 0.1667, 0.1667, 0.2649], ["H", 0.3333, 0.5, 0.2649], ["H", 0.5, 0.8333, 0.2649], ["H", 0.6667, 0.6667, 0.2649], ["H", 0.6667, 0.1667, 0.2649], ["H", 0.8333, 0.5, 0.2649], ["H", 0.0, 0.8333, 0.2649], ["H", 1.0, 0.3333, 0.2649], ["O", 0.7745, 0.2242, 0.8545], ["O", 0.8316, 0.1214, 0.6578], ["O", 0.3475, 0.8116, 0.8141], ["O", 0.7831, 0.5119, 0.8645], ["O", 0.2873, 0.0032, 0.9041], ["O", 0.6334, 0.9201, 0.7137], ["Al", 0.481, 0.8849, 0.7338], ["O", 0.9864, 0.4515, 0.9611], ["O", 0.2837, 0.6859, 0.8742], ["O", 0.8954, 0.7098, 0.6579], ["Al", 0.6381, 0.3678, 0.782], ["O", 0.4021, 0.4524, 0.7839], ["O", 0.7762, 0.7698, 0.8616], ["O", 0.7309, 0.3883, 0.656], ["Al", 0.0409, 0.3934, 0.7745], ["Al", 0.4105, 0.6313, 0.8667], ["Al", 0.9289, 0.8446, 0.737], ["O", 0.339, 0.7991, 0.7088], ["Al", 0.821, 0.3155, 0.9456], ["O", 0.2221, 0.8421, 0.6593], ["O", 0.6866, 0.3296, 0.9618], ["O", 0.8096, 0.3592, 0.9104], ["Al", 0.6446, 0.0461, 0.8458], ["O", 0.1063, 0.0887, 0.6948], ["O", 0.5443, 0.7019, 0.8942], ["Al", 0.6834, 0.8486, 0.8775], ["O", 0.8206, 0.1603, 0.9583], ["Al", 0.1418, 0.1672, 0.9475], ["O", 0.4795, 0.0432, 0.8592], ["O", 0.6436, 0.7563, 0.8095], ["O", 0.0924, 0.2743, 0.7613], ["O", 0.6192, 0.9925, 0.808], ["Al", 0.0066, 0.7525, 0.935], ["O", 0.4679, 0.2485, 0.7676], ["O", 0.0907, 0.6411, 0.7135], ["O", 0.0085, 0.8841, 0.9127], ["O", 0.7797, 0.9926, 0.8524], ["Al", 0.6624, 0.1096, 0.7792], ["O", 0.2853, 0.273, 0.7352], ["O", 0.8581, 0.6551, 0.9563], ["O", 0.6748, 0.8577, 0.9619], ["Al", 0.1449, 0.4691, 0.9479], ["Al", 0.3233, 0.2758, 0.7742], ["O", 0.9653, 0.2808, 0.8046], ["O", 0.8087, 0.1133, 0.7608], ["Al", 0.1212, 0.8795, 0.8831], ["O", 0.9986, 0.4514, 0.8609], ["O", 0.7633, 0.4919, 0.7587], ["Al", 0.455, 0.1508, 0.7352], ["Ca", 0.6583, 0.4583, 0.9271], ["Al", 0.1564, 0.3311, 0.8891], ["O", 0.5486, 0.5163, 0.8487], ["O", 0.7254, 0.1888, 0.7021], ["O", 0.506, 0.2991, 0.8932], ["O", 0.3273, 0.0173, 0.7123], ["Al", 0.349, 0.8509, 0.8519], ["Al", 0.8159, 0.3825, 0.8729], ["O", 0.1756, 0.5627, 0.7755], ["O", 0.5209, 0.0192, 0.6605], ["O", 0.3322, 0.4467, 0.882], ["O", 0.9821, 0.2072, 0.7089], ["Al", 0.9599, 0.1196, 0.7804], ["Al", 0.51, 0.803, 0.8128], ["Al", 0.1001, 0.1648, 0.7292], ["Al", 0.1386, 0.136, 0.8365], ["Al", 0.9505, 0.2892, 0.8416], ["Al", 0.513, 0.5599, 0.8119], ["O", 0.6546, 0.5164, 0.8031], ["O", 0.528, 0.2741, 0.707], ["Al", 0.8135, 0.0018, 0.9461], ["O", 0.327, 0.6516, 0.6595], ["O", 0.9703, 0.9885, 0.6517], ["O", 0.1245, 0.4517, 0.9097], ["O", 0.51, 0.6436, 0.7099], ["O", 0.1516, 0.2988, 0.657], ["Al", 0.007, 0.1503, 0.6729], ["O", 0.2344, 0.8504, 0.7627], ["O", 0.6924, 0.2607, 0.7955], ["O", 0.2879, 0.6212, 0.9605], ["O", 0.446, 0.7695, 0.7646], ["O", 0.0371, 0.5537, 0.6573], ["Al", 0.8574, 0.2244, 0.7283], ["Al", 0.1118, 0.5823, 0.8861], ["Al", 0.7921, 0.649, 0.7779], ["O", 0.164, 0.3271, 0.9615], ["O", 0.2768, 0.1339, 0.9587], ["O", 0.0998, 0.1754, 0.9104], ["Al", 0.2822, 0.7406, 0.7799], ["O", 0.0604, 0.992, 0.8629], ["Al", 0.4022, 0.1295, 0.8772], ["O", 0.8703, 0.7409, 0.8135], ["O", 0.8353, 0.8508, 0.7038], ["O", 0.3123, 0.2041, 0.8563], ["O", 0.351, 0.1417, 0.6551], ["Al", 0.3597, 0.0084, 0.674], ["O", 0.5339, 0.0531, 0.7499], ["O", 0.1576, 0.8445, 0.9581], ["O", 0.8066, 0.9645, 0.9083], ["O", 0.0778, 0.249, 0.8555], ["O", 0.9609, 0.7229, 0.7587], ["O", 0.193, 0.8582, 0.8512], ["Al", 0.885, 0.5532, 0.6695], ["Ca", 0.3406, 0.5333, 0.7459], ["Al", 0.6699, 0.0155, 0.6784], ["O", 0.0658, 0.697, 0.9034], ["Al", 0.7423, 0.6102, 0.8422], ["O", 0.5213, 0.5067, 0.9578], ["Al", 0.9725, 0.003, 0.8939], ["O", 0.0538, 0.8465, 0.7107], ["O", 0.9608, 0.0249, 0.812], ["Al", 0.1988, 0.6805, 0.6793], ["Al", 0.4886, 0.6628, 0.6721], ["O", 0.4535, 0.0035, 0.9584], ["O", 0.8207, 0.4898, 0.7041], ["Ca", 0.4947, 0.6766, 0.9396], ["O", 0.5271, 0.8505, 0.855], ["Al", 0.6738, 0.7827, 0.7211], ["Al", 0.1958, 0.8307, 0.7247], ["Ca", 0.346, 0.2984, 0.6852], ["Al", 0.6875, 0.3212, 0.6927], ["O", 0.4011, 0.616, 0.8278], ["Al", 0.9816, 0.8908, 0.6808], ["O", 0.6246, 0.8328, 0.6588], ["O", 0.9319, 0.3924, 0.7458], ["Al", 0.4352, 0.374, 0.8694], ["O", 0.4871, 0.5152, 0.6572], ["O", 0.7459, 0.7498, 0.7532], ["O", 0.9792, 0.032, 0.9614], ["O", 0.0049, 0.015, 0.7538], ["Al", 0.8151, 0.8722, 0.8272], ["Ca", 0.1065, 0.8935, 0.7981], ["Al", 0.3086, 0.9984, 0.9429], ["Al", 0.924, 0.5511, 0.7366], ["O", 0.2187, 0.1551, 0.8014]]}, "definitions": "The barrier for holes is the channel's valence edge less the insulator's, and that for electrons is the insulator's conduction edge less the channel's. By our own rule, the glass's valence edge passes over one filled level for every 20 anions, which in oxides usually puts it 0.2 to 0.7 eV under the highest, and with nitrogen can put it further. Its conduction edge passes over up to as many empty levels that are spread over fewer than ten atoms.", "run_times": ["r²SCAN and HSE06 on the channel's crystal (4 atoms): 11 s on 16 vCPUs (Intel Xeon).", "melt, quench and vibrations of the glass with PET-MAD, 6 runs (125 atoms): 3,064 to 3,245 s each on 4 vCPUs (AMD EPYC).", "r²SCAN relaxation of the glass in the DFT code, 6 runs (125 atoms): 121 to 544 s each on 16 vCPUs (AMD EPYC).", "levels of the glass in the DFT code, once with HSE06 and twice with dielectric-dependent PBE0, 6 runs (125 atoms): 179 to 250 s each on 16 vCPUs (AMD EPYC).", "melt and quench of the insulator on the channel with PET-MAD, 10 runs (302 atoms): 828 to 2,886 s each on 16 vCPUs (AMD EPYC, Intel Xeon).", "r²SCAN relaxation of the stack in the DFT code, 10 runs (392 atoms): 295 to 437 s each on 16 vCPUs (AMD EPYC, Intel Xeon)."]}